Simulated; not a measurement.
{"formula": "YbP2O6", "space_group": "Cc", "property": "orbital make-up of the electronic states", "method": {"name": "r²SCAN, with Löwdin's projections of the states", "program": "our DFT code", "known_error": "In our tests on 61 crystals, our DFT code and VASP agreed within 0.05 eV on a centre and 1 point on a share nine times in ten, but another choice of orbitals often changes a share by 10 to 60% of itself, and typically moves a centre by 0.1 eV, or by 0.3 for an early metal's d and 0.7 for a metal's p."}, "notes": ["Our DFT code projects the states on free atoms' orbitals, made orthogonal by Löwdin's method, and our own script averages over energy, so counts and shares are approximate.", "A shell's centre is the mean energy of the middle 80% of its filled states, over all its element's atoms, and its marks are the means around their 10% and 90% points. Its count includes its share of the bonds, so a formally empty shell has one too.", "Energies are from the valence-band top, and states are counted down to −12 eV. A shell may have gaps between its marks, so its centre is a mean and needn't be a level. Weight in a distant band can pull a mark far out, and the centre too.", "The shares of the highest filled and the lowest empty state are means over any states that are degenerate with them. Those within 0.3 eV can differ, since a flatter band nearby can outweigh that state.", "The d shell of Yb is wide enough to take in part of the neighbours' states, so its weight in the filled states can be too high.", "These states are calculated without spin–orbit coupling, which would split Yb 4f, and could mix or swap the make-up of the band edges.", "The remaining notes are on the crystal's structure and ground state.", "r²SCAN binds trivalent Yb too weakly, by about 0.6 eV for each Yb atom beyond its usual error, and divalent YbCl₂ by 0.4, in our tests against measurement.", "r²SCAN puts ytterbium's filled 4f states too high, so the real gap may be much wider than r²SCAN's.", "With spin–orbit coupling a gap in r²SCAN is usually too narrow, so it needn't be nearer the real one than the gap without."], "caution": "Some of these results are doubtful; see the notes after them.", "structure": {"cell": {"a": 9.608, "b": 9.536, "c": 10.458, "beta": 93.23}, "sites": [["Yb", "4a", 0, 0.0084, 0], ["Yb", "4a", 0.1716, 0.3193, 0.4846], ["P", "4a", 0.1823, 0.3128, 0.9138], ["P", "4a", 0.3757, 0.0139, 0.5991], ["P", "4a", 0.4106, 0.268, 0.7504], ["P", "4a", 0.4371, 0.2334, 0.2449], ["O", "4a", 0.0259, 0.1773, 0.3398], ["O", "4a", 0.0643, 0.3573, 0.8079], ["O", "4a", 0.1257, 0.2168, 0.009], ["O", "4a", 0.2423, 0.0795, 0.5484], ["O", "4a", 0.2579, 0.4441, 0.9531], ["O", "4a", 0.2828, 0.2189, 0.83], ["O", "4a", 0.3366, 0.108, 0.1977], ["O", "4a", 0.3589, 0.3631, 0.6437], ["O", "4a", 0.367, 0.3151, 0.3448], ["O", "4a", 0.4581, 0.122, 0.6958], ["O", "4a", 0.4782, 0.0389, 0.0105], ["O", "4a", 0.4926, 0.3099, 0.1338]], "relaxed_in": "r²SCAN", "starting_structure": "a guess, made by putting other elements into another crystal's structure, and relaxing or resizing it with learned potentials"}, "values": {"filled_shells": {"Yb 5d": {"electrons_per_atom": 0.7, "centre_eV": -8.81, "lower_mark_eV": -11.3, "upper_mark_eV": -6.1}, "Yb 4f": {"electrons_per_atom": 13.9, "centre_eV": -0.09, "lower_mark_eV": -0.1, "upper_mark_eV": 0.0}, "P 3p": {"electrons_per_atom": 0.8, "centre_eV": -10.09, "lower_mark_eV": -11.6, "upper_mark_eV": -7.4}, "O 2p": {"electrons_per_atom": 4.5, "centre_eV": -8.29, "lower_mark_eV": -11.0, "upper_mark_eV": -6.5}}, "shares_within_0.3_eV_of_the_valence_band_top_percent": {"Yb 4f": 99}, "shares_within_0.3_eV_of_the_conduction_band_bottom_percent": {"Yb 4f": 8, "Yb 5d": 7, "O 2p": 4, "P 3p": 1, "the rest": 81}, "shares_of_the_highest_filled_state_percent": {"Yb 4f": 99}, "shares_of_the_lowest_empty_state_percent": {"Yb 4f": 17, "Yb 5d": 5, "O 2p": 2, "the rest": 76}}, "ground_state": {"method": "r²SCAN", "program": "our DFT code", "energy_above_hull_meV_per_atom": 87, "magnetic_order": "none"}, "notes_on_the_results": {"notes": ["What a shell has below the lowest energy that is counted, as in the 2s bands of N, O and F, is left out, so its count can be short. That limit may run through a band here, so the marks and centres of P 3p and O 2p may depend on it.", "The rest of the states lies in shells that aren't named, such as most elements' outer s, or in no orbital, as between the atoms. At the conduction-band bottom it is so large that the named shells are a poor description. Most metals' empty p shells aren't projected on, so their neighbours' counts and shares take in part of that weight.", "The remaining notes are on the crystal's structure and ground state.", "Learned potentials relaxed some other structures of this formula and put them higher, and DFT didn't calculate them, so one may still be lower.", "Spin–orbit coupling takes the ground state's density of states at the Fermi level from 0.00 to 1.15 per eV per atom."]}, "run_times": {"this_property": ["Our DFT code, r²SCAN single point with density of states (36 atoms, 75 k-points, 384-point k-mesh for the density of states): 4.3 min on 16 vCPUs (Intel Xeon)."]}}